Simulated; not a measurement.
{"formula": "Ti5FeRh6", "space_group": "Immm", "property": "Bader charges", "method": {"name": "r²SCAN, with Bader's analysis of the density", "program": "our DFT code", "known_error": "In our tests on over 100 crystals, our DFT code's and VASP's mean charges of an element differed by 0.01 e in the median, and by about 0.3 e at most, in perchlorates, where our DFT code's match a calculation with all the electrons."}, "notes": ["Sites are numbered by element in the order of the structure's list, and are given only where an element's atoms differ by 0.05 e or more.", "A Bader charge is not an oxidation state: in a salt it's usually smaller, and in an alloy it also counts how the atoms share the space.", "Our own script averages the atoms' charges, and gives any maximum of the density on a bond between two like atoms of a non-metal or metalloid to those atoms.", "Electrons between the atoms, as in an electride, count as an atom's unless the density has a maximum there.", "The remaining notes are on the crystal's structure and ground state.", "r²SCAN puts the magnetic metals Cr, Fe and Co too low in energy beside many of their compounds, so one that has been made can seem unstable, most of all where that element is among its competing phases.", "r²SCAN can give a metal moments that are too large, or that the real one lacks, and can choose the wrong order."], "caution": "The crystal's structure or ground state is in some doubt; see the notes after the results.", "structure": {"cell": {"a": 4.152, "b": 6.819, "c": 12.241}, "sites": [["Ti", "2a", 0, 0, 0], ["Ti", "4i", 0, 0, 0.3605], ["Ti", "4j", 0.5, 0, 0.1833], ["Fe", "2d", 0.5, 0, 0.5], ["Rh", "4h", 0, 0.2824, 0.5], ["Rh", "8l", 0, 0.2309, 0.1675]], "relaxed_in": "r²SCAN", "starting_structure": "a guess, made by putting other elements into another crystal's structure, and relaxing or resizing it with learned potentials"}, "values": {"mean_charges_e": {"Ti": 1.47, "Fe": 0.16, "Rh": -1.26}, "charges_of_unlike_sites_e": {"Rh1": -1.22, "Rh2": -1.28}, "mean_basin_volumes_Å3": {"Ti": 9.3, "Fe": 12.7, "Rh": 19.0}}, "ground_state": {"method": "r²SCAN", "program": "our DFT code", "energy_above_hull_meV_per_atom": 12, "magnetic_order": "ferromagnetic", "kind_of_order_is_decided_in_this_method": false}, "notes_on_the_results": {"notes": ["The remaining notes are on the crystal's structure and ground state.", "The magnetic order is undecided, since the lowest states are too close to rank with confidence."]}, "run_times": {"this_property": ["Our DFT code, r²SCAN single point with Bader charges (12 atoms, 480 k-points, spin-polarised): 39 s on 16 vCPUs (AMD EPYC)."]}}